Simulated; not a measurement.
{"formula": "RbBiTeSe", "space_group": "R3m", "property": "relaxed structure and formation energy", "method": {"name": "r²SCAN+rVV10", "program": "dft"}, "notes": ["A learned potential took the relaxation's first steps, and DFT finished it. No distortion of lower symmetry was looked for, except any that an order of spins or orbitals brings, so the crystal may be unstable against one.", "The values with spin–orbit coupling rest on a further run, with no atom moved. All the others leave it out. In our tests on four compounds of Pb, formation energies lay 0.12 eV per atom below measured enthalpies on average without the coupling, and 0.03 below with it.", "The hull is built from a list of measured and predicted phases of these elements, in the same method. Most of those were relaxed by a learned potential and then loosely by DFT, which in a few left the potential's cell as it was.", "Without spin–orbit coupling, which lowers free atoms of Tl, Pb, Bi and Po, the cohesive energy is too high.", "Our list of phases has no other structure of this formula, so none was compared.", "Without spin–orbit coupling, the gap in r²SCAN+rVV10 of a compound of Pb, Bi or Po can be far wider than the real one, as it is in PbTe and Bi₂Te₃.", "With spin–orbit coupling a gap in r²SCAN+rVV10 is usually too narrow, so it needn't be nearer the real one than the gap without."], "structure": {"cell": {"a": 4.39, "c": 25.114}, "sites": [["Rb", "3a", 0, 0, 0], ["Bi", "3a", 0, 0, 0.157], ["Te", "3a", 0, 0, 0.5628], ["Se", "3a", 0, 0, 0.7597]], "relaxed_in": "r²SCAN+rVV10", "before_relaxation": {"source": "a calculated one from the Alexandria database", "space_group": "R3m", "cell": {"a": 4.456, "c": 25.437}, "sites": [["Rb", "3a", 0, 0, 0], ["Bi", "3a", 0, 0, 0.1572], ["Te", "3a", 0, 0, 0.5619], ["Se", "3a", 0, 0, 0.7607]]}}, "values": {"formation_energy_eV_per_atom": -0.799, "energy_above_hull_meV_per_atom": 23, "cohesive_energy_eV_per_atom": 2.94, "band_gap_eV": 1.44, "gap_is_direct": false, "least_direct_gap_eV": 1.73, "density_g_per_cm3": 5.95, "volume_Å3_per_atom": 34.93, "magnetic_order": "none", "formation_energy_with_spin_orbit_eV_per_atom": -0.729, "band_gap_with_spin_orbit_eV": 0.85, "least_direct_gap_with_spin_orbit_eV": 0.97, "dimensions_of_bonding": 3, "is_polar": true, "nearest_neighbours_Å": {"Bi–Se": 3.0, "Bi–Te": 3.12, "Rb–Se": 3.45}, "neighbours": {"Rb": "3 Se at 3.45 Å and 3 Te at 3.64 Å [RbSe₃Te₃ trigonal prism]", "Bi": "3 Se at 3.00 Å and 3 Te at 3.12 Å [BiSe₃Te₃ octahedron]", "Te": "3 Bi at 3.12 Å and 3 Rb at 3.64 Å", "Se": "3 Bi at 3.00 Å and 3 Rb at 3.45 Å"}, "shortest_distances_of_other_pairs_Å": {"Rb–Bi": 3.94}, "lowest_mixture_of_other_formulas": [{"formula": "RbBiSe2", "space_group": "R-3m", "share_of_atoms": 0.5, "formation_energy_eV_per_atom": -0.917, "structure_is_by_analogy": true}, {"formula": "RbBiTe2", "space_group": "R-3m", "share_of_atoms": 0.5, "formation_energy_eV_per_atom": -0.727, "structure_is_by_analogy": true}], "energy_above_that_mixture_meV_per_atom": 23}, "notes_on_the_results": {"notes": ["Through its 3 Te and 3 Se, Bi shares edges with 6 Bi. That count leaves out Rb.", "The formation energy is relative to bcc Rb, rhombohedral Bi, trigonal Te and trigonal Se.", "No moments survive from a start with parallel spins.", "The band gap is indirect, from a point near k = (0.11, 0.11, 1.5) to the zone-boundary point k = (0, 0, 1.5). The least direct gap lies at the zone-boundary point k = (0, 0, 1.5). Here k is in the reciprocal axes of the conventional cell."], "on_the_method": {"known_error": "On compounds with a large volume per atom in our tests, it missed measured formation enthalpies by 0.06 eV per atom and volumes by 1.7% on average. Its competing phases and elements may have used any of our builds. Put on one zero, their energies agreed within 0.13 meV per atom in nine of ten, but about one magnetic run in fifty ended in another state."}}, "run_times": {"relaxation_and_ground_state": ["The learned potential PET-MAD, first guess at the structure, which DFT may not use (4 atoms): 16 s on 4 vCPUs (Intel Xeon).", "r²SCAN+rVV10 single point, 3 runs (4 atoms): from 6 s (49 k-points) to 13 s (64 k-points, spin-polarised) on 4 vCPUs (Intel Xeon), summing to 31 s.", "r²SCAN+rVV10 relaxation (4 atoms, 64 k-points, 6 steps): 10 s on 4 vCPUs (Intel Xeon).", "r²SCAN+rVV10 single point with band energies, 2 runs (4 atoms, 81 k-points): 9 s (bands at 19 k-points) and 12 s (bands at 51 k-points) on 4 vCPUs (Intel Xeon).", "r²SCAN+rVV10+SOC single point with band energies (4 atoms, 49 k-points, bands at 10 k-points): 11 s on 4 vCPUs (Intel Xeon).", "r²SCAN+rVV10+SOC single point with band energies (4 atoms, 49 k-points, with a search for the band edges over many further k-points): 14 s on 16 vCPUs (Intel Xeon).", "Together these used 9.7 vCPU-minutes."]}}